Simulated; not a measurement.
{"formula": "RhF6", "space_group": "Pnma", "property": "electric field gradients and quadrupole couplings", "method": {"name": "r²SCAN+rVV10", "program": "dft", "known_error": "In our tests on 74 crystals, none a known magnet or with a U, 83 quadrupole couplings lay typically 10% from the measured ones, but small ones can be far off, and in four salts with nearly degenerate d orbitals Fe's Mössbauer splittings were mostly 1.6 to 3 times too large."}, "notes": ["The gradients are for atoms at rest. Vzz is the tensor's principal value of largest size. A site's number counts its element's sites in the structure's order.", "The gradients are those of the magnetic state, whose order, uneven filling of the orbitals or slight distortion can give a site a gradient or an asymmetry that the structure's symmetry forbids. Where it makes a site's atoms differ, the largest is given.", "The remaining notes are on the crystal's structure and ground state.", "Without a U, the gap in r²SCAN+rVV10 of a compound with moments on an open d shell can be several times too narrow.", "r²SCAN+rVV10 can choose the wrong magnetic order, or give one to a crystal that really has none."], "caution": "Some of these results are doubtful; see the notes after them.", "values": {"sites": {"Rh": {"Vzz_1e21_V_per_m2": -0.146, "asymmetry": 0.95}, "F1": {"Vzz_1e21_V_per_m2": 16.4, "asymmetry": 0.01, "Vzz_axis": "towards a neighbouring Rh"}, "F2": {"Vzz_1e21_V_per_m2": 16.3, "asymmetry": 0.03, "Vzz_axis": "towards a neighbouring Rh"}, "F3": {"Vzz_1e21_V_per_m2": 16.2, "asymmetry": 0.01, "Vzz_axis": "towards a neighbouring Rh"}, "F4": {"Vzz_1e21_V_per_m2": 16.2, "asymmetry": 0.02, "Vzz_axis": "towards a neighbouring Rh"}}}, "structure": {"cell": {"a": 9.039, "b": 8.3, "c": 4.796}, "sites": [["Rh", "4c", 0.1267, 0.25, 0.0887], ["F", "4c", 0.0073, 0.25, 0.7807], ["F", "4c", 0.2452, 0.25, 0.3984], ["F", "8d", 0.011, 0.0942, 0.2479], ["F", "8d", 0.2427, 0.0944, 0.9306]], "relaxed_in": "r²SCAN+rVV10", "starting_structure": "a calculated one from the Materials Cloud three-dimensional crystals database, as copied in the data set Massive Atomic Diversity"}, "ground_state": {"method": "r²SCAN+rVV10", "program": "dft", "energy_above_hull_meV_per_atom": 0, "magnetic_order": "antiferromagnetic"}, "notes_on_the_results": {"notes": ["By Löwdin's projections, F1's p orbital along the axis of Vzz holds 1.65 electrons, and the two across it 1.86 each on average; F2's p orbital along the axis of Vzz holds 1.65 electrons, and the two across it 1.87 each on average; F3's p orbital along the axis of Vzz holds 1.65 electrons, and the two across it 1.86 each on average. These counts move charge from anions to cations, so they compare only between sites with like neighbours, and to about 0.03 electron. In our tests such counts followed large changes of a gradient, but not always those of about 10%.", "Where the asymmetry is near 1, Vzz's sign and axis say little.", "The remaining notes are on the crystal's structure and ground state.", "An estimate puts this formula's other structure higher. It rests on a stored DFT result in the DFT code's r²SCAN, shifted by a fit to the scale of the DFT code's r²SCAN+rVV10. Only the shift depends on a structure that a learned potential relaxed.", "The ground state leaves out spin–orbit coupling, which is strong on Rh, and can change or remove the moments, and with them the order and any gap."]}, "run_times": {"this_property": ["r²SCAN+rVV10 single point with electric field gradients (56 atoms, 64 k-points, spin-polarised): 1.7 min on 16 vCPUs (Intel Xeon).", "r²SCAN+rVV10 single point (56 atoms, 64 k-points, spin-polarised): 1.9 min on 16 vCPUs (Intel Xeon).", "Together these used 57 vCPU-minutes."]}}